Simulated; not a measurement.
{"film": "hydrogenated amorphous silicon, with 10% H", "gas": "NH₃", "bond": "Si–H", "reaction": "Si–H + NH₃ → Si–NH₂ + H₂", "method": "Plane-wave PAW DFT in VASP 6.6.1, at Γ, in fixed periodic cells with one molecule and no spin. The learned potential PET-MAD, with D3(BJ), proposed paths from each bond's roomiest sides, chose the bonds that DFT repeats, and chose the optimiser's steps. r²SCAN+rVV10 converged every minimum and saddle on its own forces at 400 eV, and relaxed down both sides of each saddle. Vibrations, and the energies that an outcome or a doubt quotes, are also at those settings. The other energies are single points at those structures, at 600 eV and with harder PAW datasets for most non-metals, in r²SCAN+rVV10, r²SCAN, rev-vdW-DF2 and PBE0-D3(BJ), of which the last three may prefer other structures. The top and the products were also tried as a triplet and with opposed spins, in r²SCAN+rVV10.", "cells": "The film is modelled by 6 periodic cells, with no surface, which were chosen from 20 for a low energy, a wide gap and few dangling bonds. First learned NEP potentials quenched them from the melt at a median of about 20 K/ps and a chosen density, with springs against gas molecules, and the learned PET-MAD-S 1.6 annealed those. r²SCAN, in an earlier build of our DFT code, then aged each by keeping whichever of over 100 local disturbances lowered it, and r²SCAN+rVV10 relaxed it to zero stress. This record uses 3 of them, with their atoms relaxed again in VASP.", "atoms_in_a_cell": {"H": 12, "Si": 108}, "check_against_measurements": "These reactions missed our check against the literature, which is thin, and covers only H₂O and H₂ at Si–O, Ge–O, Si–Si and Si–N. With zero-point energies, r²SCAN+rVV10's lowest energies of reaction were 0.5 to 1.6 eV under four measured enthalpies, in silica, a sodium silicate and amorphous silicon, with one sign right. That mean error of 1.1 eV, or 530% of their size, misses both our first mark of 35% and the looser 0.3 eV that replaced it. Looking afterwards, we found each measured value between our lowest and typical ones, so these quickly made cells' most strained bonds are probably weaker than those that such measurements see. Only two of three measured orders were right, as H₂ came out harder to free from silicon than from its nitride. Two barriers met their mark of 25% on average, which says little: H₂'s release from silicon was 36% too high, and SiO₂'s typical barrier for H₂O matched a value that a model only extrapolates from the growth of cracks.", "known_errors": "In 14 such reactions of small molecules, all four functionals put the top too low against CCSD(T), by 0.16 to 0.23 eV on average (12 to 18%). So their agreement doesn't bound the error, and a rate may be 10³ to 10⁴ times too high at 25 °C, though tunnelling would raise the true one. Their energies of reaction were 0.03 to 0.05 eV off (4 to 8%). At 26 bonds in films, none of them a sulphide or selenide, our second DFT code agreed in r²SCAN+rVV10 to about 0.01 eV (1 to 2%). So did a 2×2×2 mesh, but for In₂O₃ and silicon's Si–Si, where it was 0.05 to 0.08 eV higher (3 to 13%). The search can miss the molecule's lowest pose near a bond, which leaves a barrier too low. The rest is by the learned potential. In a cell twice as wide, tops moved by 0.05 eV on average (3%) and products by 0.08 eV (13%), mostly down. The choice of random bonds leaves a typical value unsure by about 0.2 eV (11% of a top, and 27% of an energy of reaction), and a lowest value depends on these cells' few most strained bonds. In eight cases of silicon's compounds with no metal, a search with twice the effort moved no lowest or median top or energy of reaction by over 0.07 eV (7% of their mean size).", "definitions": "The molecule H–Y splits across one of the film's bonds M–X, to give M–Y and X–H. Here M is Si, X is H, and Y is the molecule's N. Energies over the free gas include the strain of making room in a cell of fixed volume, which a surface would spare, and which can outweigh the bonds' own energies in a dense film or for a large molecule. The molecule reacts alone, inside the film. A second molecule, a surface, a charge or a radical can lower the barrier greatly. Other reactions, as where H goes to an atom that isn't bonded to M, weren't searched, and may be easier or end lower. These products too may lie lower once they have moved further apart. The top is the path's highest saddle, and the barrier counts from the lowest minimum found before it, which is usually the intact molecule near the bond or bound to M. Its way through the film to that minimum isn't included, and may be the slower step. The potential also proposed other forms of the molecule and of the products near the path's two ends, and the ways between those and the path weren't followed. The energy of reaction is that of the products' lowest form found, with the molecule that leaves taken to the gas. Where the film relaxed lower once the gas was taken away, energies count from that. Rates are for one bond, by harmonic transition-state theory, with no tunnelling or back reaction. Only the molecule, M, X and X's own H vibrate, none more softly than 60 cm⁻¹. A prefactor goes with the barrier as given, and so holds the zero-point term. The rate at 1 bar is the rate once there times the chance that a molecule is there, in equilibrium with an ideal gas, and free energies have each gas at 1 bar. The film needn't last at these temperatures.", "search": "The cells have 36 such bonds. The potential searched 24 at random, and 12 more whose tops or products were their cell's lowest in a quicker look at the rest. At the random ones it found a saddle at 17, other bonds reacting too or instead at 2, no path at 2, the molecule splitting at another bond first at 1, products that didn't last at 1 and the molecule falling apart once it was put there at 1. Those counts aren't DFT's. At each bond with a barrier the potential then tried eight more poses of the intact molecule, and any in which the film had moved far or settled was passed over. DFT relaxed the lowest if it looked likely to add at least 0.08 eV and a tenth to the barrier, beyond any lasting change of the film at the path's start. ", "summary_eV": {"the lowest top over the free gas": {"r²SCAN+rVV10": 0.68, "r²SCAN": 0.98, "rev-vdW-DF2": 0.45, "PBE0-D3(BJ)": 0.54}, "the barrier at the bond with the lowest top": {"r²SCAN+rVV10": 0.81, "r²SCAN": 0.86, "rev-vdW-DF2": 0.55, "PBE0-D3(BJ)": 0.72}, "a typical top over the free gas": {"r²SCAN+rVV10": 1.25, "r²SCAN": 1.5, "rev-vdW-DF2": 1.19, "PBE0-D3(BJ)": 1.14, "note": "It's over 3 bonds."}, "a typical energy of reaction": {"r²SCAN+rVV10": -0.12, "r²SCAN": 0.03, "rev-vdW-DF2": -0.12, "PBE0-D3(BJ)": -0.09, "note": "It's over 3 bonds."}}, "methods_agree_on": {"the sign of the lowest energy of reaction": true, "the sign of a typical energy of reaction": false, "the order of the bonds' tops": true, "the order of their energies of reaction": true}, "bonds": [{"cell": 1, "atoms_M_and_X": [63, 8], "chosen_for": "a low top", "outcome": "The path has 2 saddles. The barrier counts from another minimum of the molecule's, which lies 1.47 eV under the path's start. The molecule rests on another atom than M, and the barrier includes its move from there, where it may split more easily. With the rest of the film held, the reacting atoms have no unstable vibration at the top, so their softest stands in for it, and any rate is rougher.", "over_the_free_gas_and_the_bare_film_eV": {"before the top": {"r²SCAN+rVV10": -1.16, "r²SCAN": -0.9, "rev-vdW-DF2": -1.15, "PBE0-D3(BJ)": -1.35}, "top": {"r²SCAN+rVV10": 0.8, "r²SCAN": 1.05, "rev-vdW-DF2": 0.73, "PBE0-D3(BJ)": 0.76}, "products": {"r²SCAN+rVV10": -0.41, "r²SCAN": -0.26, "rev-vdW-DF2": -0.41, "PBE0-D3(BJ)": -0.35}}, "barrier_eV": {"r²SCAN+rVV10": 1.96, "r²SCAN": 1.95, "rev-vdW-DF2": 1.88, "PBE0-D3(BJ)": 2.11}, "r²SCAN+rVV10": {"zero-point_energies_to_add_eV": {"before the top": 0.12, "top": 0.1, "products": -0.17}, "each_step's_start,_saddle_and_end_over_the_path's_start,_at_the_search's_settings,_eV": [[0.0, 0.49, 0.35], [0.35, 0.42, -0.44]], "bare_film": {"M's_neighbours_Å": "H 1.50, Si 2.35, Si 2.36, Si 2.38", "X's_neighbours_Å": "Si 1.50", "distances_Å": {"M–X": 1.5}, "Bader_charges": {"M": 0.76, "X": -0.62}, "gap_at_Γ_eV": {"r²SCAN+rVV10": 1.17, "PBE0-D3(BJ)": 2.23}}, "before the top": {"distances_Å": {"M–X": 1.5, "M–Y": 4.97, "Y–H": 1.03, "X–H": 3.39}, "Bader_charges": {"M": 0.74, "X": -0.63, "Y": -1.41, "H": 0.47}, "Y's_neighbours_Å": "H 1.03, H 1.03, H 1.03, Si 1.94", "other_bonds_changed": {"made": {"Si–N(Y)": 1}}, "gap_at_Γ_eV": {"r²SCAN+rVV10": 1.04, "PBE0-D3(BJ)": 2.08}}, "top": {"distances_Å": {"M–X": 2.64, "M–Y": 1.9, "Y–H": 1.04, "X–H": 1.6}, "Bader_charges": {"M": 0.42, "X": -0.67, "Y": -1.46, "H": 0.49}, "other_bonds_changed": {"made": {"H(X)–Si": 1}}, "gap_at_Γ_eV": {"r²SCAN+rVV10": 0.65, "PBE0-D3(BJ)": 1.65}}, "products": {"distances_Å": {"M–Y": 1.73}, "Bader_charges": {"M": 1.04, "Y": -1.62}, "Y's_neighbours_Å": "H 1.02, H 1.02, Si 1.73", "gap_at_Γ_eV": {"r²SCAN+rVV10": 1.17, "PBE0-D3(BJ)": 2.23}}, "atoms_about_M_at_the_top_Å": "Si(M) 0.00 0.00 0.00; N(Y) -1.46 1.21 -0.14; Si 1.62 1.56 0.60; Si 0.05 -1.53 1.80; Si 0.55 -0.62 -2.24; H(H) -2.32 0.63 -0.19; H -1.38 1.78 -0.99; H -1.53 1.86 0.66; H(X) -2.47 -0.94 0.11; H -0.65 2.22 -2.59; H -2.30 -2.02 -1.81; Si -3.46 -1.51 -0.98; H -3.37 1.13 2.25; H -4.00 -0.18 -1.42; H -2.93 3.12 -1.73; Si -4.32 -2.72 0.80", "rates": {"25 °C": {"log10_prefactor_per_s": 12.5, "log10_rate_once_there_per_s": -20.6, "log10_rate_at_1_bar_per_s": -20.6, "its_range_over_the_methods": [-23.1, -19.2], "free_energy_of_reaction_eV": -0.44}, "400 °C": {"log10_prefactor_per_s": 12.3, "log10_rate_once_there_per_s": -2.4, "log10_rate_at_1_bar_per_s": -2.5, "its_range_over_the_methods": [-3.9, -1.9], "free_energy_of_reaction_eV": -0.35}, "900 °C": {"log10_prefactor_per_s": 12.2, "log10_rate_once_there_per_s": 3.8, "log10_rate_at_1_bar_per_s": 0.9, "its_range_over_the_methods": [-0.2, 1.2], "free_energy_of_reaction_eV": -0.28}}}}, {"cell": 1, "atoms_M_and_X": [89, 3], "chosen_for": "being typical", "outcome": "The path has 2 saddles. The barrier counts from another minimum of the molecule's, which lies 0.40 eV under the path's start. That minimum was found close by in another search, which may not be among these runs. The molecule rests on another atom than M, and the barrier includes its move from there, where it may split more easily.", "over_the_free_gas_and_the_bare_film_eV": {"top": {"r²SCAN+rVV10": 1.13, "r²SCAN": 1.38, "rev-vdW-DF2": 1.1, "PBE0-D3(BJ)": 1.01}, "products": {"r²SCAN+rVV10": -0.09, "r²SCAN": 0.06, "rev-vdW-DF2": -0.08, "PBE0-D3(BJ)": -0.05}}, "r²SCAN+rVV10": {"zero-point_energies_to_add_eV": {"before the top": 0.12, "top": -0.06, "products": -0.16}, "top's_imaginary_wavenumber_with_the_rest_of_the_film_held_per_cm": 1188, "each_step's_start,_saddle_and_end_over_the_path's_start,_at_the_search's_settings,_eV": [[0.0, 0.25, -0.03], [-0.03, 0.47, -0.52]], "bare_film": {"M's_neighbours_Å": "H 1.50, Si 2.33, Si 2.35, Si 2.48", "X's_neighbours_Å": "Si 1.50", "distances_Å": {"M–X": 1.5}, "Bader_charges": {"M": 0.65, "X": -0.62}, "gap_at_Γ_eV": {"r²SCAN+rVV10": 1.17, "PBE0-D3(BJ)": 2.23}}, "before the top": {"distances_Å": {"M–X": 1.51, "M–Y": 4.33, "Y–H": 1.03, "X–H": 3.45}, "Bader_charges": {"M": 0.59, "X": -0.63, "Y": -1.34, "H": 0.42}, "Y's_neighbours_Å": "H 1.02, H 1.02, H 1.03, Si 2.05", "other_bonds_changed": {"made": {"Si–N(Y)": 1}}, "gap_at_Γ_eV": {"r²SCAN+rVV10": 1.18, "PBE0-D3(BJ)": 2.23}}, "top": {"distances_Å": {"M–X": 2.61, "M–Y": 1.82, "Y–H": 1.28, "X–H": 1.06}, "Bader_charges": {"M": 0.52, "X": -0.41, "Y": -1.5, "H": 0.33}, "gap_at_Γ_eV": {"r²SCAN+rVV10": 1.16, "PBE0-D3(BJ)": 2.22}}, "products": {"distances_Å": {"M–Y": 1.73}, "Bader_charges": {"M": 0.86, "Y": -1.61}, "Y's_neighbours_Å": "H 1.01, H 1.01, Si 1.73", "gap_at_Γ_eV": {"r²SCAN+rVV10": 1.16, "PBE0-D3(BJ)": 2.22}}, "atoms_about_M_at_the_top_Å": "Si(M) 0.00 0.00 0.00; N(Y) -1.33 0.71 1.02; H(H) -2.19 0.02 0.38; Si 1.86 1.32 0.29; Si 0.17 -2.02 1.17; H -1.48 1.72 0.92; H -1.37 0.48 2.01; Si -1.52 0.12 -1.99; H(X) -2.50 -0.61 -0.42; H -0.71 3.21 1.83; Si -2.77 2.05 -1.53; H -1.84 -0.75 3.43; Si -2.78 -1.63 -2.93; H -3.54 1.91 1.67; Si -4.22 2.15 0.36; H -3.98 -2.58 -0.32; Si -4.58 -1.72 -1.38", "rates": {"25 °C": {"log10_prefactor_per_s": 15.3, "its_range_over_the_methods": [-17.5, -11.1], "free_energy_of_reaction_eV": -0.1}, "400 °C": {"log10_prefactor_per_s": 13.7, "its_range_over_the_methods": [-5.2, -2.4], "free_energy_of_reaction_eV": 0.0}, "900 °C": {"log10_prefactor_per_s": 13.2, "log10_rate_at_1_bar_per_s": 0.3, "its_range_over_the_methods": [-0.8, 0.9], "free_energy_of_reaction_eV": 0.09}}}}, {"cell": 1, "atoms_M_and_X": [108, 2], "chosen_for": "a low top", "outcome": "The path has 2 saddles. The barrier counts from another minimum of the molecule's, which lies 0.48 eV under the path's start.", "over_the_free_gas_and_the_bare_film_eV": {"before the top": {"r²SCAN+rVV10": -0.13, "r²SCAN": 0.12, "rev-vdW-DF2": -0.11, "PBE0-D3(BJ)": -0.18}, "top": {"r²SCAN+rVV10": 0.68, "r²SCAN": 0.98, "rev-vdW-DF2": 0.45, "PBE0-D3(BJ)": 0.54}, "products": {"r²SCAN+rVV10": -0.34, "r²SCAN": -0.19, "rev-vdW-DF2": -0.35, "PBE0-D3(BJ)": -0.26}}, "barrier_eV": {"r²SCAN+rVV10": 0.81, "r²SCAN": 0.86, "rev-vdW-DF2": 0.55, "PBE0-D3(BJ)": 0.72}, "r²SCAN+rVV10": {"zero-point_energies_to_add_eV": {"before the top": 0.07, "top": 0.04, "products": -0.17}, "top's_imaginary_wavenumber_with_the_rest_of_the_film_held_per_cm": 143, "each_step's_start,_saddle_and_end_over_the_path's_start,_at_the_search's_settings,_eV": [[0.0, 0.32, -1.36], [-1.36, -0.23, -0.74]], "bare_film": {"M's_neighbours_Å": "H 1.50, Si 2.32, Si 2.36, Si 2.37", "X's_neighbours_Å": "Si 1.50", "distances_Å": {"M–X": 1.5}, "Bader_charges": {"M": 0.71, "X": -0.63}, "gap_at_Γ_eV": {"r²SCAN+rVV10": 1.17, "PBE0-D3(BJ)": 2.23}}, "before the top": {"distances_Å": {"M–X": 1.49, "M–Y": 4.03, "Y–H": 1.02, "X–H": 2.36}, "Bader_charges": {"M": 0.72, "X": -0.64, "Y": -1.2, "H": 0.39}, "Y's_neighbours_Å": "H 1.02, H 1.02, H 1.02", "gap_at_Γ_eV": {"r²SCAN+rVV10": 1.17, "PBE0-D3(BJ)": 2.23}}, "top": {"distances_Å": {"M–X": 1.76, "M–Y": 1.96, "Y–H": 1.03, "X–H": 2.38}, "Bader_charges": {"M": 0.72, "X": -0.52, "Y": -1.41, "H": 0.47}, "gap_at_Γ_eV": {"r²SCAN+rVV10": 1.01, "PBE0-D3(BJ)": 2.05}}, "products": {"distances_Å": {"M–Y": 1.74}, "Bader_charges": {"M": 0.96, "Y": -1.6}, "Y's_neighbours_Å": "H 1.02, H 1.02, Si 1.74", "gap_at_Γ_eV": {"r²SCAN+rVV10": 1.18, "PBE0-D3(BJ)": 2.24}}, "rates": {"25 °C": {"log10_prefactor_per_s": 12.6, "log10_rate_once_there_per_s": -1.0, "log10_rate_at_1_bar_per_s": -6.8, "its_range_over_the_methods": [-11.8, -2.9], "free_energy_of_reaction_eV": -0.38}, "400 °C": {"log10_prefactor_per_s": 12.2, "log10_rate_once_there_per_s": 6.1, "log10_rate_at_1_bar_per_s": -0.2, "its_range_over_the_methods": [-2.4, 1.6], "free_energy_of_reaction_eV": -0.3}, "900 °C": {"log10_prefactor_per_s": 12.0, "log10_rate_once_there_per_s": 8.5, "log10_rate_at_1_bar_per_s": 2.3, "its_range_over_the_methods": [1.0, 3.3], "free_energy_of_reaction_eV": -0.24}}}}, {"cell": 1, "atoms_M_and_X": [120, 4], "chosen_for": "low products", "outcome": "The path has 2 saddles. The barrier counts from another minimum of the molecule's, which lies 0.57 eV under the path's start. That minimum was found close by in another search, which may not be among these runs.", "over_the_free_gas_and_the_bare_film_eV": {"before the top": {"r²SCAN+rVV10": -0.13, "r²SCAN": 0.12, "rev-vdW-DF2": -0.11, "PBE0-D3(BJ)": -0.18}, "top": {"r²SCAN+rVV10": 0.77, "r²SCAN": 1.04, "rev-vdW-DF2": 0.73, "PBE0-D3(BJ)": 0.79}}, "barrier_eV": {"r²SCAN+rVV10": 0.9, "r²SCAN": 0.92, "rev-vdW-DF2": 0.83, "PBE0-D3(BJ)": 0.97}, "r²SCAN+rVV10": {"zero-point_energies_to_add_eV": {"before the top": 0.07, "top": -0.07, "products": -0.15}, "top's_imaginary_wavenumber_with_the_rest_of_the_film_held_per_cm": 1244, "each_step's_start,_saddle_and_end_over_the_path's_start,_at_the_search's_settings,_eV": [[0.0, 0.3, -0.11], [-0.11, 0.31, -0.98]], "bare_film": {"M's_neighbours_Å": "H 1.51, Si 2.29, Si 2.30, Si 2.31", "X's_neighbours_Å": "Si 1.51", "distances_Å": {"M–X": 1.51}, "Bader_charges": {"M": 0.36, "X": -0.63}, "gap_at_Γ_eV": {"r²SCAN+rVV10": 1.17, "PBE0-D3(BJ)": 2.23}}, "before the top": {"distances_Å": {"M–X": 1.51, "M–Y": 3.76, "Y–H": 1.02, "X–H": 5.19}, "Bader_charges": {"M": 0.39, "X": -0.62, "Y": -1.2, "H": 0.4}, "Y's_neighbours_Å": "H 1.02, H 1.02, H 1.02", "gap_at_Γ_eV": {"r²SCAN+rVV10": 1.16, "PBE0-D3(BJ)": 2.23}}, "top": {"distances_Å": {"M–X": 2.98, "M–Y": 1.82, "Y–H": 1.27, "X–H": 1.1}, "Bader_charges": {"M": 0.31, "X": -0.43, "Y": -1.48, "H": 0.35}, "gap_at_Γ_eV": {"r²SCAN+rVV10": 0.94, "PBE0-D3(BJ)": 1.98}}, "products": {"distances_Å": {"M–Y": 1.75}, "Bader_charges": {"M": 0.76, "Y": -1.58}, "Y's_neighbours_Å": "H 1.02, H 1.02, Si 1.75", "gap_at_Γ_eV": {"r²SCAN+rVV10": 1.16, "PBE0-D3(BJ)": 2.23}}, "atoms_about_M_at_the_top_Å": "Si(M) 0.00 0.00 0.00; N(Y) 0.27 1.72 0.51; Si 0.27 0.52 -2.22; Si 1.49 -1.75 0.31; H(H) -0.85 2.16 0.12; Si -1.54 -0.43 1.70; H 0.30 1.92 1.51; H 1.03 2.25 0.06; H(X) -1.91 2.29 -0.17; H 0.07 2.00 -2.35; Si -2.82 1.43 2.28; H 0.83 3.84 1.50; Si -3.73 2.44 0.38; Si -3.76 4.00 -1.36", "rates": {"25 °C": {"log10_prefactor_per_s": 14.2, "log10_rate_once_there_per_s": -1.0, "log10_rate_at_1_bar_per_s": -6.8, "its_range_over_the_methods": [-11.3, -6.1]}, "400 °C": {"log10_prefactor_per_s": 12.7, "log10_rate_once_there_per_s": 6.0, "log10_rate_at_1_bar_per_s": -0.3, "its_range_over_the_methods": [-2.3, 0.0]}, "900 °C": {"log10_prefactor_per_s": 12.2, "log10_rate_once_there_per_s": 8.4, "log10_rate_at_1_bar_per_s": 2.1, "its_range_over_the_methods": [1.0, 2.3]}}}}, {"cell": 2, "atoms_M_and_X": [116, 2], "chosen_for": "being typical", "outcome": "The path has 2 saddles. The barrier counts from another minimum of the molecule's, which lies 0.98 eV under the path's start. The molecule rests on another atom than M, and the barrier includes its move from there, where it may split more easily.", "over_the_free_gas_and_the_bare_film_eV": {"before the top": {"r²SCAN+rVV10": 0.21, "r²SCAN": 0.48, "rev-vdW-DF2": 0.22, "PBE0-D3(BJ)": 0.09}, "top": {"r²SCAN+rVV10": 1.56, "r²SCAN": 1.81, "rev-vdW-DF2": 1.51, "PBE0-D3(BJ)": 1.38}, "products": {"r²SCAN+rVV10": 0.01, "r²SCAN": 0.16, "rev-vdW-DF2": 0.03, "PBE0-D3(BJ)": 0.0}}, "barrier_eV": {"r²SCAN+rVV10": 1.35, "r²SCAN": 1.33, "rev-vdW-DF2": 1.29, "PBE0-D3(BJ)": 1.29}, "r²SCAN+rVV10": {"zero-point_energies_to_add_eV": {"before the top": 0.1, "top": -0.05, "products": -0.15}, "top's_imaginary_wavenumber_with_the_rest_of_the_film_held_per_cm": 1049, "each_step's_start,_saddle_and_end_over_the_path's_start,_at_the_search's_settings,_eV": [[0.0, 0.3, 0.07], [0.07, 0.35, -0.15]], "bare_film": {"M's_neighbours_Å": "H 1.50, Si 2.35, Si 2.36, Si 2.36", "X's_neighbours_Å": "Si 1.50", "distances_Å": {"M–X": 1.5}, "Bader_charges": {"M": 0.68, "X": -0.63}, "gap_at_Γ_eV": {"r²SCAN+rVV10": 1.36, "PBE0-D3(BJ)": 2.44}}, "before the top": {"distances_Å": {"M–X": 1.5, "M–Y": 3.79, "Y–H": 1.03, "X–H": 2.23}, "Bader_charges": {"M": 0.63, "X": -0.64, "Y": -1.37, "H": 0.44}, "Y's_neighbours_Å": "H 1.03, H 1.03, H 1.03, Si 2.07", "other_bonds_changed": {"made": {"Si–N(Y)": 1}}, "gap_at_Γ_eV": {"r²SCAN+rVV10": 1.22, "PBE0-D3(BJ)": 2.28}}, "top": {"distances_Å": {"M–X": 2.66, "M–Y": 1.8, "Y–H": 1.28, "X–H": 1.04}, "Bader_charges": {"M": 0.46, "X": -0.44, "Y": -1.53, "H": 0.33}, "gap_at_Γ_eV": {"r²SCAN+rVV10": 1.34, "PBE0-D3(BJ)": 2.42}}, "products": {"distances_Å": {"M–Y": 1.73}, "Bader_charges": {"M": 0.95, "Y": -1.64}, "Y's_neighbours_Å": "H 1.02, H 1.02, Si 1.73", "gap_at_Γ_eV": {"r²SCAN+rVV10": 1.33, "PBE0-D3(BJ)": 2.42}}, "atoms_about_M_at_the_top_Å": "Si(M) 0.00 0.00 0.00; N(Y) 1.06 1.41 -0.35; H(H) 0.06 2.19 -0.19; Si 1.03 -2.06 0.23; Si -1.47 0.31 -1.81; Si -0.67 0.56 2.20; H 1.79 1.60 0.35; H 1.47 1.50 -1.28; H(X) -0.92 2.50 -0.05; H 2.31 -0.37 -2.21; Si -2.29 2.50 -1.34; H 2.19 1.95 -2.80; Si -2.21 2.37 2.45; Si -3.61 1.99 0.59; Si 0.38 4.72 0.06; Si -1.10 4.58 -1.71; Si -1.35 4.53 1.71", "rates": {"25 °C": {"log10_prefactor_per_s": 15.0, "log10_rate_once_there_per_s": -7.8, "log10_rate_at_1_bar_per_s": -20.6, "its_range_over_the_methods": [-24.8, -17.6], "free_energy_of_reaction_eV": 0.0}, "400 °C": {"log10_prefactor_per_s": 13.6, "log10_rate_once_there_per_s": 3.5, "log10_rate_at_1_bar_per_s": -6.5, "its_range_over_the_methods": [-8.4, -5.2], "free_energy_of_reaction_eV": 0.11}, "900 °C": {"log10_prefactor_per_s": 13.2, "log10_rate_once_there_per_s": 7.4, "log10_rate_at_1_bar_per_s": -1.6, "its_range_over_the_methods": [-2.6, -0.8], "free_energy_of_reaction_eV": 0.2}}}}, {"cell": 3, "atoms_M_and_X": [48, 10], "chosen_for": "being typical", "no_result": "r²SCAN+rVV10 gave no result here. The products fell back."}, {"cell": 3, "atoms_M_and_X": [80, 1], "chosen_for": "being typical", "outcome": "The path has 2 saddles. The barrier counts from another minimum of the molecule's, which lies 0.82 eV under the path's start. The molecule rests on another atom than M, and the barrier includes its move from there, where it may split more easily.", "over_the_free_gas_and_the_bare_film_eV": {"before the top": {"r²SCAN+rVV10": -0.49, "r²SCAN": -0.24, "rev-vdW-DF2": -0.44, "PBE0-D3(BJ)": -0.57}, "top": {"r²SCAN+rVV10": 1.05, "r²SCAN": 1.32, "rev-vdW-DF2": 0.97, "PBE0-D3(BJ)": 1.03}, "products": {"r²SCAN+rVV10": -0.29, "r²SCAN": -0.13, "rev-vdW-DF2": -0.3, "PBE0-D3(BJ)": -0.22}}, "barrier_eV": {"r²SCAN+rVV10": 1.54, "r²SCAN": 1.57, "rev-vdW-DF2": 1.41, "PBE0-D3(BJ)": 1.6}, "r²SCAN+rVV10": {"zero-point_energies_to_add_eV": {"before the top": 0.11, "top": 0.02, "products": -0.17}, "top's_imaginary_wavenumber_with_the_rest_of_the_film_held_per_cm": 298, "each_step's_start,_saddle_and_end_over_the_path's_start,_at_the_search's_settings,_eV": [[0.0, 0.72, 0.43], [0.43, 0.71, -0.73]], "bare_film": {"M's_neighbours_Å": "H 1.50, Si 2.30, Si 2.32, Si 2.32", "X's_neighbours_Å": "Si 1.50", "distances_Å": {"M–X": 1.5}, "Bader_charges": {"M": 0.93, "X": -0.64}, "gap_at_Γ_eV": {"r²SCAN+rVV10": 1.25, "PBE0-D3(BJ)": 2.33}}, "before the top": {"distances_Å": {"M–X": 1.49, "M–Y": 3.97, "Y–H": 1.03, "X–H": 1.88}, "Bader_charges": {"M": 0.74, "X": -0.66, "Y": -1.35, "H": 0.44}, "Y's_neighbours_Å": "H 1.03, H 1.03, H 1.03, Si 2.06", "other_bonds_changed": {"made": {"Si–N(Y)": 1}}, "gap_at_Γ_eV": {"r²SCAN+rVV10": 1.07, "PBE0-D3(BJ)": 2.12}}, "top": {"distances_Å": {"M–X": 2.0, "M–Y": 1.92, "Y–H": 1.03, "X–H": 2.13}, "Bader_charges": {"M": 0.5, "X": -0.52, "Y": -1.44, "H": 0.47}, "gap_at_Γ_eV": {"r²SCAN+rVV10": 0.79, "PBE0-D3(BJ)": 1.79}}, "products": {"distances_Å": {"M–Y": 1.74}, "Bader_charges": {"M": 1.12, "Y": -1.6}, "Y's_neighbours_Å": "H 1.02, H 1.02, Si 1.74", "gap_at_Γ_eV": {"r²SCAN+rVV10": 1.25, "PBE0-D3(BJ)": 2.33}}, "atoms_about_M_at_the_top_Å": "Si(M) 0.00 0.00 0.00; N(Y) -1.69 0.06 0.91; H(X) -0.80 1.73 -0.62; Si 0.76 2.06 0.41; Si 0.56 -0.70 -2.11; Si 1.22 -1.51 1.36; H -1.56 0.49 1.83; H(H) -2.34 0.65 0.37; H -2.13 -0.86 1.07; H -3.62 -0.43 -0.80; Si 1.17 3.67 -1.20; Si -0.22 3.40 -3.01", "rates": {"25 °C": {"log10_prefactor_per_s": 14.4, "log10_rate_once_there_per_s": -11.7, "log10_rate_at_1_bar_per_s": -12.6, "its_range_over_the_methods": [-17.2, -11.3], "free_energy_of_reaction_eV": -0.32}, "400 °C": {"log10_prefactor_per_s": 13.7, "log10_rate_once_there_per_s": 2.1, "log10_rate_at_1_bar_per_s": -2.6, "its_range_over_the_methods": [-4.6, -2.0], "free_energy_of_reaction_eV": -0.23}, "900 °C": {"log10_prefactor_per_s": 13.5, "log10_rate_once_there_per_s": 6.9, "log10_rate_at_1_bar_per_s": 1.0, "its_range_over_the_methods": [-0.1, 1.4], "free_energy_of_reaction_eV": -0.16}}}}], "run_times": ["r²SCAN+rVV10 relaxation of the film alone, in VASP, 3 runs (120 atoms): 260 to 339 s each on 16 vCPUs (AMD EPYC, Intel Xeon).", "a search for the reaction's paths with the learned potential PET-MAD and D3(BJ), 3 runs (124 atoms): 7,381 to 8,955 s each on 8 vCPUs (AMD EPYC).", "r²SCAN+rVV10 search for the saddle and its two sides, in VASP, with the learned potential PET-MAD choosing the steps, 7 runs (124 atoms): 3,481 to 24,856 s each on 16 vCPUs (AMD EPYC).", "r²SCAN+rVV10 relaxation of the products, in VASP, with the learned potential PET-MAD choosing the steps, 13 runs (122 atoms): 198 to 691 s each on 16 vCPUs (AMD EPYC, Intel Xeon).", "r²SCAN+rVV10 relaxation of the film once the gas is taken out, in VASP, with the learned potential PET-MAD choosing the steps, 6 runs (120 atoms): 538 to 722 s each on 16 vCPUs (AMD EPYC, Intel Xeon).", "a search for the molecule's other poses with the learned potential PET-MAD and D3(BJ), 6 runs (124 atoms): 67 to 140 s each on 4 vCPUs (AMD EPYC).", "single points in r²SCAN+rVV10, then rev-vdW-DF2, then r²SCAN, then PBE0-D3(BJ), in VASP, 23 runs (2 to 124 atoms): 162 to 4,023 s each on 16 vCPUs (AMD EPYC, Intel Xeon).", "r²SCAN+rVV10 vibrations of the reacting atoms, by finite differences, in VASP, 24 runs (120 to 124 atoms): 858 to 4,624 s each on 16 vCPUs (AMD EPYC, Intel Xeon).", "r²SCAN+rVV10 single points with no spin, opposed spins and as a triplet, in VASP, 12 runs (122 to 124 atoms): 619 to 1,451 s each on 16 vCPUs (AMD EPYC, Intel Xeon).", "r²SCAN+rVV10 single points with no spin, as a triplet and with opposed spins on the triplet's largest moments, in VASP (124 atoms): 1,111 s on 16 vCPUs (AMD EPYC).", "r²SCAN+rVV10 relaxation of the intact molecule, in VASP, with the learned potential PET-MAD choosing the steps (124 atoms): 352 s on 16 vCPUs (AMD EPYC).", "r²SCAN+rVV10 relaxation and vibrations of the free gas, in VASP, 2 runs (2 to 4 atoms): 198 to 650 s each on 16 vCPUs (AMD EPYC, Intel Xeon)."]}